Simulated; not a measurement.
{"formula": "Cr5Ge3", "space_group": "I4/mcm", "property": "a calculation that gave no result", "of": "relaxed structure and ground state", "method": {"name": "r²SCAN", "program": "ABINIT 10.8.3", "in_general": "The crystal is relaxed with density functional theory in ABINIT, a plane-wave PAW code, using r²SCAN, a meta-GGA functional, with spin. DFT starts from a learned potential's guess (PET-MAD or PET-OMat) where that lies near the starting structure, and from the starting structure too where the guess goes far. A few collinear magnetic orders are tried wherever a moment survives, and the relaxation keeps the starting symmetry unless such an order lowers it. All this is at 0 K, for perfectly ordered crystals, without zero-point energy, spin–orbit coupling, a Hubbard U or long-range dispersion forces. ABINIT's PAW files are the JTH set, which was made with PBE."}, "notes": ["Its times may leave out other runs that it had begun."], "structure": {"relaxed_in": null, "starting_structure": "a calculated one from the Materials Project", "before_relaxation": {"space_group": "I4/mcm", "cell": {"a": 9.321, "c": 4.717}, "sites": [["Cr", "4b", 0, 0.5, 0.25], ["Cr", "16k", 0.0782, 0.2351, 0], ["Ge", "4a", 0, 0, 0.25], ["Ge", "8h", 0.1666, 0.6666, 0]]}}, "notes_on_the_results": {"notes": ["It was stopped before it finished."]}, "run_times": {"this_calculation": ["ABINIT, r²SCAN single point (16 atoms, 24 k-points, spin-polarised, light settings): 23 min on 16 vCPUs (AMD EPYC).", "The learned potential PET-OMat, finite-difference Hessian to precondition DFT's relaxation (16 atoms): 8 s on 4 vCPUs (AMD EPYC).", "ABINIT, r²SCAN relaxation, unfinished (16 atoms, 160 k-points, spin-polarised): 8.0 h on 16 vCPUs (AMD EPYC).", "Together these used 134 vCPU-hours."]}}